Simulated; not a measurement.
{"formula": "Fe5Ir", "space_group": "P4/mmm", "property": "magnetic ground state among collinear orders", "method": {"name": "r²SCAN", "program": "dft", "known_error": "On metals of V to Ni other than oxides and halides in our tests, it told rightly whether a magnet has a net moment or is an antiferromagnet in 82 of 96, made strong magnets' net moments 14% too large on average, and gave moments to 13 of 22 that have no magnetic order. Its competing phases and elements may have used one too. Put on one zero, their energies agreed within 0.13 meV per atom in nine of ten, but about one magnetic run in fifty ended in another state."}, "notes": ["The moments are spins alone, and a site's is that within a sphere whose radius is about 0.4 of its atom's shortest bond.", "A label such as Fe1 counts that element's sites, in the structure's order.", "The values with spin–orbit coupling rest on a further run, with no atom moved and the spins started along c. All the others leave it out.", "Moments that are too large can reverse the polarisation's sign, as they do in iron.", "r²SCAN puts the magnetic metals Cr, Fe and Co too low in energy beside many of their compounds, so one that has been made can seem unstable, most of all where that element is among its competing phases.", "In our tests r²SCAN made most magnetic metals' net moments too large, a few by over half. A weak moment can be several times too large, and even a large one may not be real.", "The magnetic orders were compared without spin–orbit coupling, which is strong on Ir, and can change which is lowest."], "caution": "Some of these results are doubtful; see the notes after them.", "values": {"magnetic_order": "ferromagnetic", "kind_of_order_is_decided_in_this_method": true, "net_moment_μB_per_formula_unit": 14.75, "magnetisation_T": 2.32, "site_moments_μB": {"Fe1": 2.84, "Fe2": 3.09, "Fe3": 2.81, "Ir": 0.79}, "spin_polarisation_at_fermi_level_percent": -39, "with_spin_orbit": {"sizes_of_spin_moments_μB": {"Fe": {"from": 2.83, "to": 3.09}, "Ir": 0.79}, "net_spin_moment_μB_per_formula_unit": 14.84}, "without_it_on_the_same_k_points": {"sizes_of_spin_moments_μB": {"Fe": {"from": 2.84, "to": 3.11}, "Ir": 0.81}, "net_spin_moment_μB_per_formula_unit": 14.91}, "list_of_orders": [{"order": "parallel spins", "energy_meV_per_magnetic_atom": 0}, {"order": "spins opposed in none of the Fe1–Fe3 pairs at 2.49 Å, none of the Fe2–Fe3 pairs at 2.50 Å and all of the Fe2–Fe2 pairs at 3.10 Å", "energy_meV_per_magnetic_atom": 28}, {"order": "spins opposed in half of the Fe1–Fe3 pairs at 2.49 Å, none of the Fe2–Fe3 pairs at 2.50 Å and none of the Fe2–Fe2 pairs at 3.10 Å", "energy_meV_per_magnetic_atom": 134}, {"order": "spins opposed in all of the Fe1–Fe3 pairs at 2.49 Å, none of the Fe2–Fe3 pairs at 2.50 Å and none of the Fe2–Fe2 pairs at 3.10 Å", "energy_meV_per_magnetic_atom": 286}]}, "structure": {"cell": {"a": 2.912, "c": 8.742}, "sites": [["Fe", "1a", 0, 0, 0], ["Fe", "2g", 0, 0, 0.3225], ["Fe", "2h", 0.5, 0.5, 0.1606], ["Ir", "1d", 0.5, 0.5, 0.5]], "relaxed_in": "r²SCAN", "starting_structure": "a calculated one from the Alexandria database"}, "ground_state": {"method": "r²SCAN", "program": "dft", "energy_above_hull_meV_per_atom": 22}, "notes_on_the_results": {"notes": ["By their coarse meshes of k-points, the list's energies can be several meV off.", "The polarisation is averaged over about 0.1 eV, and is negative since it favours the minority spin.", "Another structure of this formula, one from Alexandria in space group Cmmm, lies 20 meV per atom below the crystal.", "This is the lowest state found from 29 collinear starts. The list's distances and energies, per Fe, are from rougher runs with fewer k-points, on the structure relaxed from parallel spins. With the two compared states relaxed and with the full k-points, the best other state lies 28 meV per Fe higher. The list leaves out further states, from +150 up."]}}